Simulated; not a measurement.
{"formula": "Ba2TiO4", "space_group": "P2_1/c", "property": "a calculation that gave no result", "of": {"calculation": "a search for hops corrected by DFT", "settings": {"ion": "O", "by": "vacancy", "directions": 1}}, "method": {"name": "a search for hops corrected by DFT, for the crystal as relaxed in r²SCAN", "program": "UPET 0.3.1, and the DFT code"}, "notes": ["The remaining notes are on the crystal's structure and ground state.", "In a wide-gap oxide of Ti, V, Nb, Ta, Mo or W, the gap in r²SCAN is typically 0 to 15% below the measured edge of absorption, by our tests."], "structure": {"cell": {"a": 6.148, "b": 7.682, "c": 11.873, "beta": 117.45}, "sites": [["Ba", "4e", 0.0251, -0.0011, 0.3007], ["Ba", "4e", 0.3069, 0.1594, 0.0743], ["Ti", "4e", 0.3434, 0.72, 0.0828], ["O", "4e", 0.1424, 0.6755, 0.6375], ["O", "4e", 0.2591, 0.6813, 0.4281], ["O", "4e", 0.2791, 0.0091, 0.5655], ["O", "4e", 0.3336, 0.2397, 0.8116]], "relaxed_in": "r²SCAN", "starting_structure": "a measured one from the Crystallography Open Database"}, "ground_state": {"method": "r²SCAN", "program": "dft", "energy_above_hull_meV_per_atom": 0, "magnetic_order": "none"}, "notes_on_the_results": {"notes": ["No barrier is given for O by vacancies, since DFT didn't settle the vacancy in 10 steps from the learned potential's structure. The search ran in the learned potential PET-MAD, in a supercell of 56 atoms that repeats every 9.8 Å, with the crystal's lattice held. The vacancy is made by removing O²⁻, against a uniform background charge. As the potential relaxes it in this supercell, without DFT, the vacancy is lowest at O3. It is 0.25 eV higher at O4, 0.26 eV higher at O2 and 0.27 eV higher at O1. In r²SCAN, O3 is the lowest, and O2 is 0.10 eV higher, O4 is 0.24 eV higher and O1 is 1.60 eV higher. As DFT relaxed O3, an atom moved 1.3 Å, so its energy may be another form's. As DFT relaxed O4, an atom moved 1.6 Å, so its energy may be another form's. As DFT relaxed O2, an atom moved 1.5 Å, so its energy may be another form's. Energies are counted from the vacancy's lowest form, and the potential's values, in the same supercell, are in brackets. Those values and all of the potential's other figures below come from structures that the potential relaxed and DFT didn't. The vacancy's hops calculated in r²SCAN are one from O3 to O3, of 3.70 Å, with its saddle at 0.72 eV (0.75); one from O3 to O3, of 3.05 Å, at 1.98 eV (0.83). DFT's steps broke off before they had settled the lowest vacancy, the form that is 0.24 eV higher, the form that is 0.10 eV higher, the saddle at 1.98 eV and the saddle at 0.72 eV, so each of those energies is only the last step's, and is no result. The potential's own energies, on structures that it relaxed and DFT didn't, give 0.83 eV in this supercell. DFT has no energy for the saddle that limits the path, so none of its figures counts as a value. The potential's own figures are also in doubt, since the top of a hop that may decide the barrier changes from 0.83 to 0.00 eV between supercells of 56 and 224 atoms. Within one search, any second potential only recalculates the energies, with no atom moved, and its figures aren't given here."]}, "run_times": {"this_calculation": ["The learned potential PET-MAD, relaxations and nudged elastic bands for a vacancy's hops, then single points of the smaller cell in PET-OMat (55 atoms, at least 14 paths, minima and saddles relaxed again with 223 atoms): 4.1 h on 16 vCPUs (AMD EPYC).", "The learned potential PET-MAD, finite-difference Hessian to precondition DFT's steps, 6 runs (55 atoms): 44 to 68 s each on 4 vCPUs (AMD EPYC), summing to 5.8 min.", "r²SCAN single point, 59 runs (55 atoms, 1 k-point, charged cell): 14 to 23 s each on 4 vCPUs (AMD EPYC), summing to 17 min.", "Together these used 68 vCPU-hours."]}}